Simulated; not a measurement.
{"formula": "Ca5AuGa2", "space_group": "I4/mcm", "property": "orbital make-up of the electronic states", "method": {"name": "r²SCAN, with Löwdin's projections of the states", "program": "our DFT code", "known_error": "In our tests on 61 crystals, our DFT code and VASP agreed within 0.05 eV on a centre and 1 point on a share nine times in ten, but another choice of orbitals often changes a share by 10 to 60% of itself, and typically moves a centre by 0.1 eV, or by 0.3 for an early metal's d and 0.7 for a metal's p."}, "notes": ["Our DFT code projects the states on free atoms' orbitals, made orthogonal by Löwdin's method, and our own script averages over energy, so counts and shares are approximate.", "A shell's centre is the mean energy of the middle 80% of its filled states, over all its element's atoms, and its marks are the means around their 10% and 90% points. Its count includes its share of the bonds, so a formally empty shell has one too.", "Energies are from the Fermi level, and states are counted down to −12 eV, or −17 for Ga 4s and Ga 4p. A shell may have gaps between its marks, so its centre is a mean and needn't be a level. Weight in a distant band can pull a mark far out, and the centre too.", "Densities of states are of both spins, and are converged to about 5%, except beside narrow peaks and in dips. Those at the Fermi level are averaged over about 0.1 eV, so beside a steep edge they take in its tail.", "The rest of the states lies in shells that aren't named, such as most elements' outer s, or in no orbital, as between the atoms. Most metals' empty p shells aren't projected on, so their neighbours' counts and shares take in part of that weight.", "The empty d shell of Ca is projected on for the shares, and not for the counts.", "The d shell of Ca is wide enough to take in part of the neighbours' states, so its weight at the Fermi level can be too high.", "These states are calculated without spin–orbit coupling, which would split Au 5d."], "structure": {"cell": {"a": 7.797, "c": 15.007}, "sites": [["Ca", "4c", 0, 0, 0], ["Ca", "16l", 0.1744, 0.6744, 0.1445], ["Au", "4a", 0, 0, 0.25], ["Ga", "8h", 0.3867, 0.8867, 0]], "relaxed_in": "r²SCAN", "starting_structure": "a calculated one from the Alexandria database"}, "values": {"filled_shells": {"Au 5d": {"electrons_per_atom": 9.9, "centre_eV": -4.46, "lower_mark_eV": -4.6, "upper_mark_eV": -4.4}, "Ga 4s": {"electrons_per_atom": 1.5, "centre_eV": -5.82, "lower_mark_eV": -7.5, "upper_mark_eV": -2.4}, "Ga 4p": {"electrons_per_atom": 3.2, "centre_eV": -1.32, "lower_mark_eV": -3.9, "upper_mark_eV": -0.2}}, "states_at_the_fermi_level_per_eV_per_atom": 0.68, "mean_states_per_eV_per_atom_in_ranges_from_the_fermi_level": {"−1.5 to 0 eV": 0.58, "−0.3 to 0 eV": 0.82, "0 to 0.3 eV": 0.78, "0 to 1.5 eV": 0.67}, "shares_at_the_fermi_level_percent": {"Ca 3d": 45, "Ga 4p": 31, "Ga 4s": 1, "Au 5d": 1, "the rest": 23}, "states_at_the_fermi_level_per_eV_per_atom_of_its_element": {"Ca 3d": 0.49, "Au 5d": 0.029, "Ga 4s": 0.016, "Ga 4p": 0.85}}, "ground_state": {"method": "r²SCAN", "program": "our DFT code", "energy_above_hull_meV_per_atom": 32, "magnetic_order": "none"}, "notes_on_the_results": {"notes": ["Within 1.5 eV of the Fermi level the density of states, per eV and atom and averaged over about 0.1 eV, is highest (0.96) at +0.30 eV. It stays above half of that from −0.93 to +0.93 eV. Within 1.5 eV of the Fermi level it is lowest (0.21) at the lower end of that range."]}, "run_times": {"this_property": ["Our DFT code, r²SCAN single point with density of states, 2 runs (16 atoms, 5×5×5 k-mesh, 10×10×10 k-mesh for the density of states): 45 to 51 s each on 16 vCPUs (AMD EPYC).", "Of these, the runs added for the analysis of the shells (methods run: r²SCAN) used 12 vCPU-minutes.", "Of these, the runs added for the analysis of the Fermi level (methods run: r²SCAN) used 14 vCPU-minutes.", "A calculation may also rest on runs that weren't added for it."]}}